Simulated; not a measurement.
{"formula": "Cs2SiTeS2", "space_group": "C2/m", "property": "Bader charges", "method": {"name": "r²SCAN+rVV10, with Bader's analysis of the density", "program": "our DFT code", "known_error": "In our tests on over 100 crystals, our DFT code's and VASP's mean charges of an element differed by 0.01 e in the median, and by about 0.3 e at most, in perchlorates, where our DFT code's match a calculation with all the electrons."}, "notes": ["A Bader charge is not an oxidation state: in a salt it's usually smaller, and in an alloy it also counts how the atoms share the space.", "Our own script averages the atoms' charges, and gives any maximum of the density on a bond between two like atoms of a non-metal or metalloid to those atoms.", "The values leave out spin–orbit coupling.", "The remaining notes are on the crystal's structure and ground state.", "The gap in r²SCAN+rVV10 is typically 20 to 30% too narrow, by our tests."], "values": {"mean_charges_e": {"Cs": 0.81, "Si": 2.23, "Te": -0.99, "S": -1.43}, "mean_basin_volumes_Å3": {"Cs": 40.9, "Si": 8.6, "Te": 55.7, "S": 38.6}}, "structure": {"cell": {"a": 14.574, "b": 7.477, "c": 10.283, "beta": 126.56}, "sites": [["Cs", "4i", 0.0921, 0, 0.3397], ["Cs", "4i", 0.3228, 0, 0.2157], ["Si", "4i", 0.3936, 0, 0.8286], ["Te", "4i", 0.2033, 0, 0.7712], ["S", "4g", 0, 0.2844, 0], ["S", "4i", 0.39, 0, 0.6245]], "relaxed_in": "r²SCAN+rVV10", "starting_structure": "a calculated one from the Open Quantum Materials Database"}, "ground_state": {"method": "r²SCAN+rVV10", "program": "our DFT code", "energy_above_hull_meV_per_atom": 15, "magnetic_order": "none"}, "run_times": {"this_property": ["Our DFT code, r²SCAN+rVV10 single point with Bader charges (12 atoms, 96 k-points): 21 s on 16 vCPUs (Intel Xeon)."]}}